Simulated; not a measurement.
{"material": "amorphous Mg₀.₉La₀.₁O₁.₀₅ on Ge", "family": "amorphous insulators on silicon, germanium and other cubic channels", "design": {"channel": "Ge", "host": "Mg", "guest": "La", "share": 0.1, "nitrogen": 0}, "what": "one cell of amorphous Mg₀.₉La₀.₁O₁.₀₅", "formula": "La6Mg55O64", "method": "Quenched from the melt with the learned potential PET-MAD, which also gave the vibrations, and relaxed with its cell in r²SCAN (our DFT code). The gap with vibrations is from one snapshot, so its difference from the gap at rest is noisy. A gap is at Γ. It passes over one filled level for every 20 anions, and up to as many empty ones that are spread over fewer than ten atoms. The optical permittivity is from r²SCAN in VASP.", "check_against_measurements": {"summary": "This method failed its check, against internal photoemission from one group on 12 channels and photoemission from seven groups on silicon. Between channels, a change in the insulator's conduction edge over the channel's valence edge was 0.68 eV off (root mean square), where 0.5 was allowed and predicting no change gives 0.70. A change of insulator was 0.69 eV off for electrons, against 0.64, and 0.87 for holes, against 0.92. Without silica, both were about twice as far off as predicting no change. Against internal photoemission, the conduction edges of insulators other than silica lay 0.5 eV too low on silicon, on average, and 0.5 eV too high on germanium. Barriers for holes were 0.7 eV too high on average, and Al₂O₃'s and HfO₂'s on silicon 0.9 to 2.3 eV too high. Nine of the alloy channels weren't compared, SiGe among them. The channel's gap, which the barrier for electrons subtracts, is unchecked, as are the density, the permittivity and the bonds.", "properties": {}}, "caveats": ["By our own rule, a cell is partly crystallised if its cations' strongest Bragg peak is over half a perfect crystal's. Glassy ones have 0.15 to 0.4 of it, and some lie between.", "The hybrid's gaps of these glasses can miss those of real films by about 2 eV either way. Silica's is 9.9 eV against a measured 8.9 (Afanas'ev and Stesmans, 2000)."], "quench_ps": 13.8, "partly_crystallised": false, "density_g_cm3": 3.346, "optical_permittivity_zz": 3.052, "gap_ev": {"r2scan": 3.378, "hse06": 4.312, "dielectric_dependent_pbe0": 5.751, "dielectric_dependent_pbe0_with_vibrations": 5.483}, "cations": {"La": {"anions_around": 6.833, "median_bond_angstrom": 2.521}, "Mg": {"anions_around": 4.309, "median_bond_angstrom": 1.996}}, "largest_force_left_ev_angstrom": 0.03, "structure_from_learned_potential": {"lattice_angstrom": [[11.646, 0.0, 0.0], [0.0, 11.646, 0.0], [0.0, 0.0, 11.646]], "sites_fractional": [["La", 0.8343, 0.5171, 0.1074], ["O", 0.1679, 0.1646, 0.2401], ["O", 0.1161, 0.1333, 0.9992], ["O", 0.2396, 0.4308, 0.1551], ["Mg", 0.7789, 0.5279, 0.3789], ["O", 0.0439, 0.8072, 0.4872], ["O", 0.6615, 0.6646, 0.326], ["Mg", 0.3002, 0.5968, 0.8823], ["Mg", 0.7462, 0.2561, 0.2935], ["Mg", 0.502, 0.6288, 0.9958], ["Mg", 0.3987, 0.0298, 0.814], ["O", 0.9779, 0.2816, 0.5476], ["O", 0.2259, 0.4174, 0.903], ["La", 0.4057, 0.8625, 0.5361], ["O", 0.6177, 0.5721, 0.0947], ["Mg", 0.911, 0.3486, 0.8931], ["O", 0.3518, 0.2146, 0.0002], ["O", 0.4065, 0.0505, 0.4669], ["O", 0.2247, 0.9034, 0.6375], ["O", 0.5538, 0.747, 0.8903], ["O", 0.8407, 0.197, 0.8952], ["Mg", 0.0595, 0.5398, 0.2423], ["O", 0.8141, 0.8785, 0.3105], ["Mg", 0.9121, 0.9184, 0.4429], ["O", 0.2071, 0.1615, 0.5182], ["Mg", 0.9887, 0.1189, 0.8815], ["Mg", 0.7055, 0.7616, 0.6434], ["O", 0.0421, 0.5858, 0.0688], ["Mg", 0.7217, 0.7472, 0.8829], ["O", 0.4481, 0.492, 0.9185], ["La", 0.4199, 0.3547, 0.7591], ["Mg", 0.286, 0.0894, 0.3625], ["O", 0.2278, 0.9215, 0.3715], ["Mg", 0.5468, 0.6091, 0.4458], ["Mg", 0.9619, 0.188, 0.3576], ["O", 0.4887, 0.0032, 0.6725], ["Mg", 0.5758, 0.4693, 0.2242], ["Mg", 0.6533, 0.4899, 0.6424], ["Mg", 0.6466, 0.7279, 0.1659], ["O", 0.5136, 0.3554, 0.1128], ["Mg", 0.0309, 0.2236, 0.129], ["Mg", 0.0415, 0.4093, 0.448], ["Mg", 0.1254, 0.4414, 0.0353], ["O", 0.4007, 0.0948, 0.2294], ["Mg", 0.9381, 0.6808, 0.4641], ["Mg", 0.273, 0.3239, 0.528], ["O", 0.8042, 0.9888, 0.0553], ["Mg", 0.7194, 0.2486, 0.7853], ["O", 0.071, 0.2411, 0.7863], ["Mg", 0.1188, 0.9699, 0.2432], ["O", 0.6285, 0.1434, 0.1046], ["Mg", 0.3276, 0.5745, 0.61], ["O", 0.1579, 0.7023, 0.877], ["O", 0.8196, 0.7945, 0.5307], ["Mg", 0.6014, 0.4189, 0.9765], ["Mg", 0.8903, 0.7649, 0.2163], ["Mg", 0.693, 0.8102, 0.4036], ["O", 0.7702, 0.4458, 0.9403], ["La", 0.1886, 0.7437, 0.0991], ["O", 0.2421, 0.4323, 0.6532], ["O", 0.0039, 0.8709, 0.1482], ["O", 0.3214, 0.6692, 0.4707], ["Mg", 0.2476, 0.8082, 0.7749], ["O", 0.0205, 0.3626, 0.2879], ["La", 0.9484, 0.8587, 0.7155], ["O", 0.9866, 0.3555, 0.0379], ["Mg", 0.5263, 0.3725, 0.4505], ["Mg", 0.1287, 0.9655, 0.5106], ["O", 0.7945, 0.74, 0.0751], ["O", 0.5407, 0.8613, 0.1241], ["Mg", 0.8139, 0.5402, 0.8073], ["O", 0.77, 0.391, 0.7107], ["O", 0.579, 0.2859, 0.8657], ["O", 0.8012, 0.1597, 0.422], ["O", 0.7152, 0.1256, 0.6692], ["O", 0.5686, 0.9184, 0.3908], ["O", 0.8803, 0.1743, 0.1951], ["O", 0.2278, 0.9441, 0.114], ["O", 0.6896, 0.6252, 0.7407], ["O", 0.916, 0.6206, 0.2975], ["O", 0.7427, 0.4198, 0.2516], ["Mg", 0.5164, 0.6616, 0.7384], ["Mg", 0.7883, 0.1562, 0.0505], ["O", 0.4348, 0.2765, 0.5603], ["Mg", 0.355, 0.1223, 0.6055], ["Mg", 0.9049, 0.8666, 0.0051], ["Mg", 0.2172, 0.2221, 0.8919], ["Mg", 0.1882, 0.7582, 0.4088], ["O", 0.4859, 0.5099, 0.6478], ["O", 0.4613, 0.4941, 0.3484], ["Mg", 0.4407, 0.8492, 0.9744], ["Mg", 0.3025, 0.5471, 0.3431], ["O", 0.9779, 0.4792, 0.7926], ["O", 0.3177, 0.1699, 0.7631], ["O", 0.0031, 0.0253, 0.3523], ["O", 0.9797, 0.0325, 0.6032], ["O", 0.3489, 0.6803, 0.7386], ["Mg", 0.5143, 0.2146, 0.2066], ["O", 0.2099, 0.419, 0.4107], ["Mg", 0.4769, 0.9486, 0.2548], ["Mg", 0.6377, 0.98, 0.0522], ["Mg", 0.1592, 0.9714, 0.9625], ["Mg", 0.1269, 0.4042, 0.767], ["O", 0.1787, 0.651, 0.2799], ["O", 0.5409, 0.0178, 0.9127], ["Mg", 0.9091, 0.4132, 0.6312], ["O", 0.8872, 0.7042, 0.8552], ["Mg", 0.2764, 0.1113, 0.1147], ["O", 0.3037, 0.9181, 0.8893], ["Mg", 0.1879, 0.3278, 0.2733], ["Mg", 0.8542, 0.1529, 0.5774], ["Mg", 0.021, 0.6193, 0.8968], ["La", 0.5966, 0.1006, 0.4867], ["O", 0.5857, 0.2505, 0.3503], ["O", 0.0072, 0.9472, 0.8834], ["O", 0.6571, 0.4781, 0.482], ["O", 0.3557, 0.6965, 0.0187], ["O", 0.5633, 0.7343, 0.5668], ["Mg", 0.3616, 0.3844, 0.0428], ["O", 0.9272, 0.5208, 0.507], ["Mg", 0.0833, 0.1749, 0.6306], ["O", 0.7478, 0.874, 0.7638], ["Mg", 0.5184, 0.1789, 0.9781], ["Mg", 0.8776, 0.0006, 0.2146], ["Mg", 0.6353, 0.0013, 0.762]]}, "structure_after_r2scan": {"lattice_angstrom": [[11.603, 0.076, 0.248], [0.076, 11.478, 0.022], [0.248, 0.022, 11.906]], "sites_fractional": [["La", 0.8296, 0.5209, 0.0986], ["O", 0.157, 0.1591, 0.232], ["O", 0.1088, 0.1256, 0.9944], ["O", 0.23, 0.4263, 0.1512], ["Mg", 0.7604, 0.5396, 0.3586], ["O", 0.042, 0.8088, 0.4909], ["O", 0.649, 0.6703, 0.3206], ["Mg", 0.2987, 0.5998, 0.8864], ["Mg", 0.755, 0.2595, 0.2951], ["Mg", 0.5014, 0.631, 0.9919], ["Mg", 0.3975, 0.035, 0.8155], ["O", 0.9829, 0.2856, 0.5643], ["O", 0.2251, 0.4223, 0.9036], ["La", 0.4021, 0.8651, 0.5377], ["O", 0.6108, 0.5731, 0.0919], ["Mg", 0.9194, 0.3444, 0.8949], ["O", 0.3466, 0.2111, 0.9972], ["O", 0.4104, 0.0534, 0.4685], ["O", 0.2146, 0.8968, 0.6371], ["O", 0.5495, 0.7506, 0.8852], ["O", 0.841, 0.195, 0.8931], ["Mg", 0.052, 0.5313, 0.2519], ["O", 0.8216, 0.8845, 0.3041], ["Mg", 0.9129, 0.9145, 0.4334], ["O", 0.2113, 0.1612, 0.5238], ["Mg", 0.9885, 0.1107, 0.8759], ["Mg", 0.7026, 0.7679, 0.6288], ["O", 0.036, 0.5891, 0.0777], ["Mg", 0.7131, 0.7567, 0.8543], ["O", 0.4484, 0.4919, 0.9191], ["La", 0.4243, 0.3548, 0.7596], ["Mg", 0.2895, 0.0888, 0.3705], ["O", 0.239, 0.9173, 0.3734], ["Mg", 0.5372, 0.6139, 0.4454], ["Mg", 0.9697, 0.1823, 0.3471], ["O", 0.4867, 0.0068, 0.6719], ["Mg", 0.567, 0.4668, 0.2168], ["Mg", 0.6609, 0.4959, 0.6356], ["Mg", 0.6416, 0.7273, 0.1634], ["O", 0.5066, 0.3511, 0.1113], ["Mg", 0.0301, 0.2156, 0.119], ["Mg", 0.0505, 0.4025, 0.4581], ["Mg", 0.1208, 0.444, 0.036], ["O", 0.3964, 0.0987, 0.2321], ["Mg", 0.9411, 0.6761, 0.4677], ["Mg", 0.2816, 0.3232, 0.5292], ["O", 0.8004, 0.9789, 0.0406], ["Mg", 0.7244, 0.2542, 0.7854], ["O", 0.0699, 0.2474, 0.7944], ["Mg", 0.1254, 0.9723, 0.2489], ["O", 0.6245, 0.1374, 0.0981], ["Mg", 0.3307, 0.5765, 0.6159], ["O", 0.1551, 0.7068, 0.889], ["O", 0.8136, 0.7915, 0.5124], ["Mg", 0.5986, 0.4154, 0.9758], ["Mg", 0.8984, 0.7594, 0.2206], ["Mg", 0.6959, 0.8135, 0.3907], ["O", 0.7672, 0.4411, 0.9394], ["La", 0.1878, 0.736, 0.1114], ["O", 0.2474, 0.4316, 0.653], ["O", 0.0067, 0.8727, 0.1422], ["O", 0.328, 0.6651, 0.473], ["Mg", 0.2418, 0.8121, 0.7791], ["O", 0.0173, 0.3577, 0.3026], ["La", 0.955, 0.8638, 0.7089], ["O", 0.9839, 0.3552, 0.0403], ["Mg", 0.5346, 0.3729, 0.4479], ["Mg", 0.1245, 0.9711, 0.5098], ["O", 0.8008, 0.7302, 0.0971], ["O", 0.5352, 0.861, 0.122], ["Mg", 0.8089, 0.5402, 0.8108], ["O", 0.7742, 0.3993, 0.7098], ["O", 0.5789, 0.2836, 0.8662], ["O", 0.8111, 0.1675, 0.423], ["O", 0.7131, 0.1359, 0.6658], ["O", 0.5706, 0.9223, 0.3854], ["O", 0.8798, 0.1634, 0.1884], ["O", 0.2333, 0.9384, 0.1154], ["O", 0.6951, 0.6331, 0.7324], ["O", 0.9101, 0.6165, 0.3102], ["O", 0.7355, 0.4214, 0.2431], ["Mg", 0.5146, 0.665, 0.7362], ["Mg", 0.7855, 0.1517, 0.0448], ["O", 0.4443, 0.2762, 0.5603], ["Mg", 0.3586, 0.1238, 0.6085], ["Mg", 0.9005, 0.8459, 0.9971], ["Mg", 0.2131, 0.2199, 0.8936], ["Mg", 0.19, 0.7552, 0.4174], ["O", 0.4912, 0.5112, 0.6517], ["O", 0.4627, 0.4909, 0.3499], ["Mg", 0.4319, 0.8537, 0.9743], ["Mg", 0.3016, 0.5417, 0.3525], ["O", 0.9794, 0.4857, 0.8025], ["O", 0.315, 0.1747, 0.7623], ["O", 0.0222, 0.0245, 0.3742], ["O", 0.9823, 0.04, 0.6208], ["O", 0.3458, 0.6813, 0.7422], ["Mg", 0.5177, 0.2124, 0.2083], ["O", 0.2177, 0.4037, 0.4069], ["Mg", 0.4753, 0.9489, 0.2564], ["Mg", 0.6328, 0.9755, 0.0427], ["Mg", 0.1522, 0.9609, 0.9709], ["Mg", 0.1318, 0.4101, 0.7703], ["O", 0.1731, 0.6438, 0.2925], ["O", 0.5376, 0.0168, 0.9094], ["Mg", 0.9236, 0.4226, 0.644], ["O", 0.8766, 0.7105, 0.8722], ["Mg", 0.2795, 0.1065, 0.1154], ["O", 0.3, 0.9222, 0.8872], ["Mg", 0.1845, 0.3219, 0.2704], ["Mg", 0.8594, 0.163, 0.5768], ["Mg", 0.0166, 0.6247, 0.9022], ["La", 0.601, 0.1022, 0.4866], ["O", 0.5909, 0.2469, 0.3462], ["O", 0.0099, 0.9378, 0.8777], ["O", 0.6599, 0.4846, 0.4783], ["O", 0.3528, 0.6972, 0.0193], ["O", 0.5562, 0.7351, 0.5695], ["Mg", 0.3574, 0.3828, 0.0407], ["O", 0.9729, 0.5316, 0.5339], ["Mg", 0.0872, 0.1794, 0.6401], ["O", 0.7466, 0.8804, 0.7438], ["Mg", 0.5157, 0.1782, 0.9793], ["Mg", 0.8729, 0.9902, 0.1894], ["Mg", 0.6332, 0.0098, 0.7555]]}, "run_times": ["r²SCAN and HSE06 on the channel's crystal in our DFT code (8 atoms): 44 s on 16 vCPUs (Intel Xeon).", "melt, quench and vibrations of the glass with PET-MAD, 6 runs (125 atoms): 1,093 to 1,283 s each on 4 vCPUs (Intel Xeon).", "r²SCAN relaxation of the glass in our DFT code, 6 runs (125 atoms): 181 to 916 s each on 16 vCPUs (AMD EPYC, Intel Xeon).", "levels of the glass in our DFT code, once with HSE06 and twice with dielectric-dependent PBE0, 6 runs (125 atoms): 374 to 967 s each on 16 vCPUs (AMD EPYC, Intel Xeon).", "melt and quench of the insulator on the channel with PET-MAD, 10 runs (258 atoms): 1,084 to 1,801 s each on 16 vCPUs (AMD EPYC).", "r²SCAN relaxation of the stack in our DFT code, 10 runs (258 atoms): 306 to 829 s each on 16 vCPUs (Intel Xeon)."]}